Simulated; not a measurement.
{"formula": "Rb2FeSe2", "space_group": "Ibam", "property": "electric field gradients and quadrupole couplings", "method": {"name": "r²SCAN+rVV10", "program": "dft", "known_error": "In our tests on 74 crystals, none a known magnet or with a U, 83 quadrupole couplings lay typically 10% from the measured ones, but small ones can be far off, and in four salts with nearly degenerate d orbitals Fe's Mössbauer splittings were mostly 1.6 to 3 times too large."}, "notes": ["The gradients are for atoms at rest. Vzz is the tensor's principal value of largest size. A coupling is the size of eQVzz/h, for the isotope's tabulated quadrupole moment Q (Stone, IAEA, INDC(NDS)-0833, 2021).", "The gradients are those of the magnetic state, whose order, uneven filling of the orbitals or slight distortion can give a site a gradient or an asymmetry that the structure's symmetry forbids. Where it makes a site's atoms differ, the largest is given. An NQR line leaves out the hyperfine field of that order, which would split it.", "The remaining notes are on the crystal's structure and ground state.", "Without a U, the gap in r²SCAN+rVV10 of a compound with moments on an open d shell can be several times too narrow.", "r²SCAN+rVV10 can choose the wrong magnetic order, or give one to a crystal that really has none.", "r²SCAN puts the magnetic metals Cr, Fe and Co too low in energy beside many of their compounds, so this crystal's energy above the hull may be too high."], "structure": {"cell": {"a": 7.233, "b": 13.647, "c": 6.299}, "sites": [["Rb", "8j", 0.1638, 0.353, 0], ["Fe", "4a", 0, 0, 0.25], ["Se", "8j", 0.1842, 0.1002, 0]], "relaxed_in": "r²SCAN+rVV10", "starting_structure": "a calculated one from the Alexandria database"}, "values": {"sites": {"Rb": {"Vzz_1e21_V_per_m2": -2.44, "asymmetry": 0.03, "Vzz_axis": "towards a neighbouring Se", "isotope": "87Rb", "quadrupole_coupling_size_MHz": 7.87, "highest_NQR_line_MHz": 3.94}, "Fe": {"Vzz_1e21_V_per_m2": -1.16, "asymmetry": 0.2}, "Se": {"Vzz_1e21_V_per_m2": -5.49, "asymmetry": 0.08}}}, "ground_state": {"method": "r²SCAN+rVV10", "program": "dft", "energy_above_hull_meV_per_atom": 17, "magnetic_order": "antiferromagnetic"}, "notes_on_the_results": {"notes": ["Among the atoms of Rb, Vzz lies along 2 different directions."]}, "run_times": {"this_property": ["r²SCAN+rVV10 single point with electric field gradients (20 atoms, 64 k-points, spin-polarised): 44 s on 16 vCPUs (Intel Xeon)."]}}